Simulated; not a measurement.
{"formula": "AgBi2InS5", "space_group": "Cmc2_1", "property": "point defect", "of": {"defect": "In on Bi's site", "site": ["Bi", "4a", 0, 0.347, 0.2778]}, "method": {"name": "HSE06 supercell at one k-point, with the atoms held where r²SCAN left them after a search in PBEsol, and corrected for its size", "program": "VASP 6.6.1, with our DFT code for the band gap and the permittivities, and pydefect 0.10.1 for the correction"}, "notes": ["Only the nearest neighbours are listed, so longer bonds may be left out.", "The remaining notes are on the crystal's structure and ground state.", "r²SCAN puts Cu's and Ag's filled d levels too high, so such a compound's gap is typically 0.6 to 1.1 eV too narrow, and can close.", "With spin–orbit coupling a gap in r²SCAN is usually too narrow, so it needn't be nearer the real one than the gap without."], "caution": "Some of these results are doubtful; see the notes after them.", "values": {"host_band_gap_eV": 1.86, "stable_charges": [0, -1, -2], "further_charges_may_be_stable": true, "transition_levels": [{"charges": "0/-1", "above_valence_band_eV": 1.05, "below_conduction_band_eV": 0.81}, {"charges": "-1/-2", "above_valence_band_eV": 1.12, "below_conduction_band_eV": 0.75}]}, "structure": {"cell": {"a": 3.923, "b": 17.691, "c": 12.714}, "sites": [["Ag", "4a", 0, 0.0124, 0], ["Bi", "4a", 0, 0.347, 0.2778], ["Bi", "4a", 0, 0.4047, 0.7338], ["In", "4a", 0, 0.2937, 0.9828], ["S", "4a", 0, 0.0033, 0.6972], ["S", "4a", 0, 0.1453, 0.924], ["S", "4a", 0, 0.2064, 0.329], ["S", "4a", 0, 0.2192, 0.6136], ["S", "4a", 0, 0.4347, 0.9328]], "relaxed_in": "r²SCAN", "starting_structure": "a calculated one from the Alexandria database"}, "ground_state": {"method": "r²SCAN", "program": "our DFT code", "energy_above_hull_meV_per_atom": 46, "magnetic_order": "none"}, "notes_on_the_results": {"notes": ["Charges from 0 to −2 were calculated, in a supercell of 54 atoms whose images lie 10.6 Å apart. There, at one mean-value k-point, away from Γ, VASP relaxed ten defect structures with PBEsol, and then, with r²SCAN, the best at each charge that the defect held. A relaxation stops, often at its first step in the second functional, once it is predicted to gain under 4 meV more in the first or 8 meV in the second, and that gain is counted. One that runs out of steps may have up to 50 meV left. The size correction (after Kumagai and Oba) uses a static permittivity of 16 to 84 by axis. Of two sites it is on the one that is lowest at a charge of −2, by 0.43 eV in PBEsol. Its other charges were started only there, and on another site its levels may differ.", "VASP then ran HSE06 on four of the defect's structures and on the perfect cell, with the atoms held. Those are the states that were stable in r²SCAN or might become so, and the hybrid hasn't tested any other charge. The valence-band top is the perfect cell's highest level, moved by r²SCAN's step from its k-point to the true top, and the gap of 1.9 eV is HSE06's by our DFT code. These values leave out spin–orbit coupling, which narrows the ground state's gap by 0.33 eV.", "As the Fermi level rises through the gap, the defect's charge goes from 0 to −1, then −2. (0/−1) lies 1.05 eV above the valence-band top and 0.81 eV below the conduction-band bottom. (−1/−2) lies 1.12 eV above the valence-band top and 0.75 eV below the conduction-band bottom. No positive state was found to be stable in the gap.", "Counting from the valence-band top, the study from r²SCAN's energies, in the same gap, has (0/−1) at 1.04 eV; (−1/−2) at 1.13 eV.", "At a charge of −2, it has 7 S at 2.81 to 3.34 Å, where Bi had 6 S at 2.57 to 3.45 Å, and lies 0.3 Å off the site. At a charge of −1, with one unpaired electron and 50% of the atoms' spin on one In, it has 4 S at 2.62 to 3.12 Å, where Bi had 5 S at 2.57 to 3.09 Å (of which 1 S is now 3.33 Å away). At a charge of 0, it has 5 S at 2.47 to 3.20 Å, where Bi had 5 S at 2.57 to 3.09 Å, and lies 0.4 Å off the site.", "No run was made at a positive charge, since the search stops where PBEsol shows no level of the defect's own for more holes, so such a state isn't ruled out.", "The charge −1 is stable by only 0.04 eV, which is within this method's error, so it may not be stable at all."], "on_the_method": {"known_error": "This sort of defect wasn't checked systematically, but donors' levels deeper than 0.1 eV were 0.3 eV from measured ones on average, and anion vacancies' 0.5 eV."}}, "run_times": {"this_property": ["Our DFT code, r²SCAN single point (18 atoms, 24 k-points): 15 s on 4 vCPUs (AMD EPYC).", "Our DFT code, HSE06 single point with band energies (18 atoms, 60 k-points, bands at 3 k-points): 4.1 min on 32 vCPUs (Intel Xeon).", "Our DFT code, r²SCAN single point with band energies (18 atoms, 81 k-points, bands at 4 k-points): 27 s on 4 vCPUs (AMD EPYC).", "Our DFT code, r²SCAN DFPT Γ-point phonons, permittivity and Born charges with their ground state (18 atoms, 81 k-points, further k-points of its own for the field's response): 2.9 min on 16 vCPUs (AMD EPYC).", "Our DFT code, r²SCAN DFPT Γ-point phonons with their ground state (18 atoms, 240 k-points): 4.5 min on 16 vCPUs (AMD EPYC).", "pydefect, finite-size charge corrections, 22 runs: 2 to 6 s each on 4 vCPUs (AMD EPYC), summing to 71 s.", "Its runs, timed or not, include those on the perfect crystal, and the semilocal search for the defect's structures."]}}